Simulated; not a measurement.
{"formula": "Er3Ga5O12", "space_group": "Ia-3d", "property": "Bader charges", "method": {"name": "r²SCAN, with Bader's analysis of the density", "program": "our DFT code", "known_error": "In our tests on ten compounds of lanthanides with 4f in the core, our DFT code's charge on the lanthanide was 0.03 to 0.08 e higher than VASP's, and no other element's differed by more."}, "notes": ["Sites are numbered by element in the order of the structure's list, and are given only where an element's atoms differ by 0.05 e or more.", "A Bader charge is not an oxidation state: in a salt it's usually smaller, and in an alloy it also counts how the atoms share the space.", "Our own script averages the atoms' charges, and gives any maximum of the density on a bond between two like atoms of a non-metal or metalloid to those atoms.", "The remaining notes are on the crystal's structure and ground state.", "Er is calculated as trivalent, with its 4f electrons held in the core, so their moment and levels are left out. Its PAW file is pslibrary's, regenerated with an added f projector that was set by agreement with VASP.", "The gap in r²SCAN is usually too narrow, but the 4f levels that are left out, above all Pr's and Tb's, can really lie inside a wide gap, and make the real one narrower still."], "values": {"mean_charges_e": {"Er": 2.24, "Ga": 1.95, "O": -1.37}, "charges_of_unlike_sites_e": {"Ga1": 2.03, "Ga2": 1.9}, "mean_basin_volumes_Å3": {"Er": 12.2, "Ga": 8.0, "O": 12.6}}, "structure": {"cell": {"a": 12.203}, "sites": [["Er", "24c", 0.125, 0, 0.25], ["Ga", "16a", 0, 0, 0], ["Ga", "24d", 0.375, 0, 0.25], ["O", "96h", 0.0269, 0.0565, 0.6503]], "relaxed_in": "r²SCAN", "starting_structure": "a measured one from the Crystallography Open Database"}, "ground_state": {"method": "r²SCAN", "program": "our DFT code", "energy_above_hull_meV_per_atom": 0, "magnetic_order_without_4f_moments": "none"}, "run_times": {"this_property": ["Our DFT code, r²SCAN single point with Bader charges (80 atoms, 4×4×4 k-mesh): 66 s on 16 vCPUs (Intel Xeon)."]}}